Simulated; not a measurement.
{"formula": "La2AgAu", "space_group": "Pm", "property": "optical response and colour of a metal", "method": {"name": "r²SCAN", "program": "dft", "known_error": "In our tests on 21 metals, its reflectance near 633 nm missed the measured one by 4 percentage points in the median, but by 19 to 28 in copper, TiN and AuAl₂, and in an earlier test by 38 in VN."}, "notes": ["The spectrum is that of independent particles, without local fields or spin–orbit coupling. The free electrons' damping isn't calculated, but taken as 0.1 eV. The transitions between bands are smeared by 0.1 eV, and their lifetimes, which would smooth peaks and dips, are left out.", "A reflectance is a flat surface's at normal incidence, and the colour is that of its mirror reflection in daylight. They and ε are means over polarisations. The film is free-standing and has that mean ε, and the sunlight is AM1.5G. The sphere is far smaller than the wavelength, and a value for a range is a mean over photon energy.", "r²SCAN puts the filled d bands of Ag and Au too high, so any transitions from them begin too low, in a true metal by some tenths of an eV. r²SCAN misplaces the f levels of La, so the transitions from or to them are unreliable.", "The lowest plasmon is taken as the first energy at which ε₁ rises through zero with an ε₂ under 2, or under 5 if that zero is sharp. The strongest peak of energy loss can lie far higher. Over 8 eV ε₁ often grazes zero, so the plasmon can be many eV wide, and another zero could have counted. Its energy hasn't been tested against measurement.", "The remaining notes are on the crystal's structure and ground state.", "The crystal's structure is within 0.1 Å of space group Amm2."], "caution": "The crystal's structure or ground state is in some doubt; see the notes after the results.", "structure": {"cell": {"a": 4.003, "b": 4.86, "c": 6.109, "beta": 108.49}, "sites": [["La", "1a", 0, 0, 0], ["La", "1b", 0.266, 0.5, 0.544], ["Ag", "1a", 0.7126, 0, 0.4343], ["Au", "1b", 0.5517, 0.5, 0.1073]], "relaxed_in": "r²SCAN", "starting_structure": "a calculated one from the Alexandria database"}, "values": {"unscreened_plasma_energy_of_free_electrons_eV": 3.54, "least_unscreened_plasma_energy_over_polarisations_eV": 3.44, "polarisation_of_plasmon_and_onset": "none, as they are those of the mean ε", "lowest_plasmon_eV": 11.24, "interband_onset_eV": null, "reflectance_percent": {"450 nm": 40, "550 nm": 56, "633 nm": 65, "650 nm": 66}, "permittivity_at_633_nm": {"ε1": -9.5, "ε2": 11}, "interband_ε2": {"0.5 eV": 81, "0.75 eV": 48, "1 eV": 37, "1.25 eV": 29, "1.5 eV": 19, "2 eV": 10, "3 eV": 7.1, "5 eV": 5.4}, "plasmonic_quality_−ε1/ε2_at_633_nm": 0.86, "colour_CIELAB": {"L*": 80, "a*": 3, "b*": 16, "C*": 17}, "sunlight_absorbed_by_an_opaque_piece_percent": 38, "daylight_through_a_10_nm_film_percent": 44, "width_of_hyperbolic_range_eV": 0.0, "absorption_of_a_small_sphere_in_water_um2_per_um3": {"400 to 700 nm": 30, "700 to 1350 nm": 5.5}, "mean_interband_ε2_from_800_to_2500_nm": 40}, "ground_state": {"method": "r²SCAN", "program": "dft", "energy_above_hull_meV_per_atom": 6, "magnetic_order": "none"}, "notes_on_the_results": {"notes": ["The free electrons' plasma energy is 3.54 eV (3.7 nearly perpendicular to the bc plane, 3.5 at 6° from c and 3.4 along b). The mean ε₁ first rises through zero at 4.24 eV, but with an ε₂ of 5.0 that is too damped to count as a plasmon. The lowest zero that is sharp, or has little loss, is the plasmon at 11.24 eV.", "Up to 8 eV, the mean ε₂ of the transitions between bands has a local peak of 6.4 at 5.8 eV. It is already over 1 at 0.3 eV, the lowest energy that is looked at, so no onset is given. A clear window, in which it stays under 1 just above the plasmon, is looked for only where the plasmon lies under 5 eV.", "At 633 nm, by axis, ε is −12 + 10i at 16° from a, −11 + 12i at 34° from c and −5.2 + 11i along b. Depending on the polarisation, the reflectance runs from 56 to 72%, a contrast of 16 points.", "Between 0.5 and 5 eV, a small sphere of it in water absorbs with its most prominent peak at 3.96 eV, where its cross-section for each volume is 62 μm² per μm³ and ε is −1.8 + 3.8i for the polarisation that absorbs most. The sphere's plasmon needs ε₁ near −3.5 and a small ε₂.", "From 2.58 eV to 4.38 eV, ε₁ is negative for one polarisation and positive for another, and that is the widest of several such stretches. But to count as hyperbolic it has to be larger in size than ε₂ in both, and no such range is 0.05 eV wide. Within that stretch it comes nearest at 3.21 eV, where ε is −1.7 + 6.5i at 8° from a and 2.2 + 8.2i along b.", "The remaining notes are on the crystal's structure and ground state.", "Another structure of this formula, one from OQMD in space group P2_1/m, lies 6 meV per atom below the crystal."]}, "run_times": {"this_property": ["r²SCAN single point with independent-particle optics (4 atoms, 528 k-points, 88 bands, k·p interpolation between the k-points): 3.5 min on 4 vCPUs (Intel Xeon)."]}}